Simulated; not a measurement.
{"title": "Diffusion of Cu through RuAl, by Ru vacancies", "series": ["Cu in intermetallic compounds, on a host atom's site", "Guests in RuAl, on the Ru site"], "method": "Plane-wave PAW DFT in our DFT code, in a neutral periodic cell of the ideal crystal, of fixed size, at 0 K, with no zero-point energy or spin–orbit coupling. The learned potential PET-MAD-S 1.6 proposed starting structures, and gives none of the values. r²SCAN relaxed them with quicker settings: a 2×2×2 k-mesh, a smearing of 0.2 eV, coarser grids, larger cores for a host's late metals, and plane waves that fade out around 390 eV. r²SCAN's energies are single points at those structures, on a 5×5×5 mesh (interpolated from a coarser one) with that cutoff at 450 eV and a search for lower electronic and magnetic states, and are extrapolated from a smearing of 0.1 eV to none. PBEsol, RPBE and optB86b-vdW gave single points on the coarse mesh, with spin only where r²SCAN has moments and with those structures stretched to each one's own lattice, and take r²SCAN's correction for the mesh.", "search": "The potential found 9 forms and tried 52 paths between them. r²SCAN then made 10 relaxations, screened the saddles that could matter by single points, and made 2 climbing-image elastic bands, from bent starts. No saddle's vibrations were calculated. The search allows one vacancy, within 5.4 Å of the guest, and at most one host atom on a wrong site, so it leaves out clusters of vacancies. This is diffusion through the perfect lattice, while in a real film grain boundaries are often much faster.", "definitions": "The migration barrier is the highest saddle of the lowest path found on which the guest can travel without end, over the defect's lowest form. The pair has to travel as a whole, so the vacancy must also get round the guest, or leave it and come back. A binding energy is positive where the two attract. The activation energies are the highest saddle over the lone guest on its site, with and without the cost of making the vacancy, and hold at low temperature while few guests are paired. But where a vacancy costs less than the binding energy, most guests on these sites are paired in equilibrium, so the one with equilibrium vacancies counts from the pair, and equals the migration barrier. Clusters aren't allowed for. A guest that prefers another sort of site has to pay that difference too. A removed host atom goes to a reservoir at either of two limits. Each is where the host meets that pure element (hexagonal close-packed Ru; face-centred cubic Al) or, if that comes first, where the other element's vacancies cost nothing. Each method has its own limits, which are named as in r²SCAN. These are outer bounds, which ignore antisites, the host's other compounds and any that the guest would form. A relaxation volume is by how much the defect would swell a free crystal, and directions are on the conventional cell's three axes.", "known_errors": "Against measurements, the main method's activation energies with equilibrium vacancies, taken at a pure element's chemical potential or midway between the two and not at these records' narrower limits, were 51% off on average (2.25 eV, and at worst 101% too high, for Mo in MoSi₂) for 10 cases in TiC, ZrC, NbC, NiAl, MoSi₂, TiSi₂, CoSi₂ and TiN, and 9 were too high. That misses our mark for the values. The other functionals erred alike. The cell's size and the search's limits explain a part. The rest, which wasn't tested, is probably that real samples are off stoichiometry, and diffuse by clusters of defects or along boundaries. So diffusion in a real film may be many decades faster. The barrier wasn't checked apart from the other terms. In tests, a final mesh 1.6 times as dense moved 9 barriers by 0.01 eV on average (0.4% of their size, and 0.03 eV at most), and 21 vacancies' formation energies by 0.03 eV on average (1.4% of their size, and 0.13 eV at most). Cells of twice the size moved 14 barriers by 0.09 eV on average (3.0% of their size, and 0.39 eV at most), and 12 vacancies' formation energies by 0.07 eV on average (2.3% of their size, and 0.29 eV at most). VASP in our DFT code's place moved 7 barriers by 0.01 eV on average (0.3% of their size, and 0.02 eV at most), and 4 vacancies' formation energies by 0.01 eV on average (0.3% of their size, and 0.02 eV at most). The search can miss a lower path or form. Of 53 routes that a test searched again, twice as hard and with other potentials, 4 ended with a saddle or a resting form over 0.1 eV lower, and 2 with one that much higher, by up to 23% of the barrier. Binding energies are less sure in proportion. The denser mesh moved 7 of them by 0.03 eV on average (9% of their size, and 0.06 eV at most), and the larger cells moved 10 by 0.04 eV (10%, and 0.14 eV at most).", "doubts": ["Some of these results are doubtful; see the notes after them."], "host": {"name": "RuAl", "structure": "CsCl type", "space_group": "Pm-3m (221)", "r²SCAN lattice constants, Å": [2.983, 2.983, 2.983], "r²SCAN bulk modulus, GPa": 220, "supercell": "108 sites, at least 12.66 Å from their images", "formation energy, eV per atom": {"r²SCAN": -0.71, "PBEsol": -0.63, "RPBE": -0.63, "optB86b-vdW": -0.63}, "r²SCAN mean Bader charges, e": {"Ru": -2.12, "Al": 2.12}, "r²SCAN chemical potentials, in eV from the pure elements'": {"Ru-rich": {"Ru": 0.0, "Al": -1.42}, "Al-rich": {"Ru": -1.42, "Al": 0.0}}}, "values": {"migration barrier, eV": {"r²SCAN": 2.36, "PBEsol": 2.51, "RPBE": 2.23, "optB86b-vdW": 2.32}, "vacancy's formation energy, eV": {"against pure Ru": {"r²SCAN": 1.78, "PBEsol": 1.76, "RPBE": 1.62, "optB86b-vdW": 1.69}, "Ru-rich": {"r²SCAN": 1.78, "PBEsol": 1.76, "RPBE": 1.62, "optB86b-vdW": 1.69}, "Al-rich": {"r²SCAN": 0.35, "PBEsol": 0.51, "RPBE": 0.35, "optB86b-vdW": 0.44}}, "activation energy with equilibrium vacancies, eV": {"Ru-rich": {"r²SCAN": 3.92, "PBEsol": 4.07, "RPBE": 3.65, "optB86b-vdW": 3.82}, "Al-rich": {"r²SCAN": 2.5, "PBEsol": 2.82, "RPBE": 2.39, "optB86b-vdW": 2.56}}, "binding energy of the lowest pair, eV": {"r²SCAN": 0.21, "PBEsol": 0.2, "RPBE": 0.19, "optB86b-vdW": 0.2}, "activation energy at a fixed concentration of vacancies, eV": {"r²SCAN": 2.15, "PBEsol": 2.3, "RPBE": 2.04, "optB86b-vdW": 2.13}, "r²SCAN binding energy of a pair 5.17 Å apart, partly with the quicker settings, eV": 0.09, "the path's highest hop that moves the guest": {"in which": "the guest moves 3.12 Å", "its top over the lowest pair, eV": {"r²SCAN": 1.85, "PBEsol": 1.94, "RPBE": 1.69, "optB86b-vdW": 1.78}}, "directions": "That barrier is for travel in all three dimensions.", "agreement": "r²SCAN, PBEsol, RPBE and optB86b-vdW put the migration barrier from 2.23 to 2.51 eV, a spread of 12% of r²SCAN's value."}, "rates": {"about": "Each is log₁₀ of a rate in s⁻¹, as ν exp(−E/kT) with that functional's energy. ν is 3.5 THz, the frequency in a sine-shaped well of the limiting hop's r²SCAN height, length and mass. That leaves out the entropy and the number of equivalent hops, which can add two or more decades, and an error of 0.1 eV is 0.75 decades at 400 °C.", "one pair's passages over the highest saddle": {"100 °C": {"r²SCAN": -19.3, "PBEsol": -21.3, "RPBE": -17.6, "optB86b-vdW": -18.8}, "400 °C": {"r²SCAN": -5.1, "PBEsol": -6.2, "RPBE": -4.2, "optB86b-vdW": -4.9}, "800 °C": {"r²SCAN": 1.5, "PBEsol": 0.8, "RPBE": 2.1, "optB86b-vdW": 1.6}}}, "the lowest form, in r²SCAN": {"form": "The guest is on a site of Ru, 0.07 Å from its centre. Empty site: Ru (3.1 Å from the guest).", "guest's nearest atoms' distances, Å": {"Al": [2.61, 2.62, 2.62, 2.62, 2.68, 2.68, 2.68, 2.68], "Ru": [2.89, 2.9, 2.9, 2.9, 2.9]}, "guest's Bader charge, e": -0.74, "guest's Bader volume, Å³": 15.9, "guest's moment, μB": 0.0, "relaxation volume, Å³": -2.0, "atoms around the guest (x y z from it, Å)": "Al -1.53 -1.53 -1.47; Al -1.53 1.53 -1.47; Al 1.53 1.53 -1.47; Al 1.53 -1.53 -1.47; Al -1.52 1.52 1.59; Al 1.52 1.52 1.59; Al -1.52 -1.53 1.59; Al 1.52 -1.52 1.59; Ru 0.00 2.89 0.08; Ru -2.89 0.00 0.08; Ru 0.00 0.00 -2.90; Ru 0.00 -2.90 0.08; Ru 2.90 0.00 0.08"}, "the highest saddle, in r²SCAN": {"on a hop in which": "an atom of Ru moves 2.94 Å", "that atom's nearest atoms' distances, Å": {"Al": [2.37, 2.38, 2.38, 2.38]}, "guest's nearest atoms' distances, Å": {"Al": [2.63, 2.63, 2.63, 2.63, 2.65, 2.65, 2.65, 2.65], "Ru": [2.86, 2.9, 2.91, 2.96, 2.96, 3.37]}, "guest's Bader charge, e": -0.68, "guest's Bader volume, Å³": 15.4, "guest's moment, μB": 0.0, "relaxation volume, Å³": 1.6, "atoms around the guest (x y z from it, Å)": "Al -1.49 1.69 1.37; Al -1.49 -1.69 1.37; Al -1.51 1.55 -1.50; Al -1.51 -1.55 -1.50; Al 1.50 -1.52 1.57; Al 1.50 1.52 1.57; Al 1.56 1.52 -1.52; Al 1.56 -1.52 -1.52; Ru -2.86 0.00 0.07; Ru 2.90 0.00 0.06; Ru 0.01 0.00 -2.91; Ru 0.06 2.96 -0.01; Ru 0.06 -2.96 -0.01; Ru -1.45 0.00 3.05"}, "path": {"about": "Energies here are r²SCAN's with the quicker settings, over form A, which is the lowest with the final ones. These hops can be repeated without end, and each round advances the guest by 1.72 Å along [1 -1 -1] on average.", "forms": {"A": {"energy, eV": 0.0, "form": "The guest is on a site of Ru, 0.07 Å from its centre. Empty site: Ru (3.1 Å from the guest)."}, "B": {"energy, eV": 0.16, "form": "The guest is on a site of Ru, 0.01 Å from its centre. Empty site: Ru (4.2 Å from the guest)."}}, "hops": [{"from": "A", "to": "B", "in which": "an atom of Ru moves 2.94 Å", "top, eV": 2.27}, {"from": "B", "to": "A", "in which": "an atom of Ru moves 2.94 Å", "top, eV": 2.27}, {"from": "A", "to": "A", "in which": "the guest moves 3.12 Å", "top, eV": 1.82}]}, "notes_on_the_results": {"doubts": ["A host atom's hop limits the path, and atoms can take wrong sites well under its top. Cycles with two host atoms on wrong sites weren't tried, so the barrier is an upper bound."]}, "run_times": ["r²SCAN relaxation of the perfect supercell, in our DFT code (108 atoms): 33 s on 16 vCPUs (AMD EPYC).", "r²SCAN single points at the full cutoff, on the fine mesh with a search for lower electronic states, and on the coarse mesh, in our DFT code, 6 runs (107 to 108 atoms): 848 to 1,770 s each on 16 vCPUs (AMD EPYC).", "single points in PBEsol, RPBE, optB86b-vdW, in our DFT code, 4 runs (107 to 108 atoms): 70 to 281 s each on 8 vCPUs (AMD EPYC).", "relaxations of a reference crystal or molecule in each functional, in our DFT code, 8 runs (1 to 4 atoms): 5 to 14 s each on 8 vCPUs (AMD EPYC).", "a search for forms and paths with the learned potential PET-MAD-S 1.6, which only proposes structures (107 atoms): 479 s on 8 vCPUs (Intel Xeon).", "a stretch of the search for the lowest path, which is many r²SCAN relaxations and elastic bands, in our DFT code (107 atoms): 425 s on 16 vCPUs (AMD EPYC).", "a search for single sites' forms with the learned potential PET-MAD-S 1.6, which only proposes structures, 2 runs (107 to 108 atoms): 59 to 161 s each on 4 vCPUs (AMD EPYC, Intel Xeon).", "r²SCAN relaxations of one site, in our DFT code, 2 runs (107 to 108 atoms): 46 to 70 s each on 8 vCPUs (AMD EPYC)."]}